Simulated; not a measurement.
{"material": "amorphous Al₅₁Si₃₆B₁₃ oxide", "family": "silicate glasses and oxynitrides", "design": {"base": "Al", "second": "Si", "second_percent": 36, "third": "B", "third_percent": 13, "fourth": null, "fourth_percent": 0, "nitrogen": 0}, "nominal_atomic_percent": {"Al": 19.03, "B": 4.85, "O": 62.69, "Si": 13.43}, "method": "One cell of this glass, which learned potentials quenched from the melt and DFT then relaxed. One cell's values scatter about the glass's. Springs kept the hot anions from pairing. So fast a quench leaves more disorder than a real glass has, and the composition may really crystallise or unmix. VASP then calculated the cells in r²SCAN+rVV10 at one k-point, without spin. A cell counts as relaxed if no force is over 0.15 eV/Å. A learned potential proposes how the ions follow a strain or a field, and directions in which it slides are pinned. That can leave one cell's modulus a fifth too high. The moduli are Voigt's averages, an upper bound. Neighbours are counted within 1.32 times the cation's usual distance to its three nearest anions, and their means are over the cations. The mean bond length averages each kind of bond's median. The formation energy is from the elements' crystals and molecules, whose runs had their own cutoff and k-meshes, with no correction. The electrons' responses are plain r²SCAN's. The spectrum is of independent electrons on a finer mesh, with the empty bands raised by HSE06's shift. Tauc's line is fitted where α is 30,000 to 200,000 per cm, and no gap is given where it ends well below the cells' lowest transitions. The index is at 633 nm, from ε∞ in a finite field, with that spectrum's dispersion.", "check_against_measurements": {"summary": "Against measurements on dense films and bulk glasses of oxides and oxynitrides, this method's mean error, and its root-mean-square error in a change, were: density 1% low and 5% (45 cases); Young's modulus 18% low and 21% (29 cases); index 1% high and 3% (34 cases); dielectric constant κ 3% low and 37% (76 cases); Tauc gap 13% low and 23% (31 cases, and 1 with no value). Over amorphous materials of all sorts, they were 1% high and 2% for 50 bond lengths, and 1% high and 13% for 53 coordination numbers. No formation energy or thermal conductivity was compared.", "properties": {"density": {"bar": "met", "least_change_taken_as_resolved": "12%"}, "Young's modulus": {"bar": "missed, with an error in a change of 21% (23% among films), against a bar of 11% and 64% for predicting no change", "least_change_taken_as_resolved": "26%"}, "refractive index": {"bar": "missed, with an error in a change of 4.1% among films, against a bar of 3.5% and 19% for predicting no change", "least_change_taken_as_resolved": "7%"}, "dielectric constant κ": {"bar": "missed, with an error in a change of 37% (45% among films), against a bar of 15% and 90% for predicting no change", "least_change_taken_as_resolved": "57%"}, "Tauc gap": {"bar": "missed, with an error in a change of 23%, against a bar of 9% and 39% for predicting no change", "least_change_taken_as_resolved": "26%"}, "mean bond length": {"bar": "missed, with an error in a change of 2.7% among films, against a bar of 2% and 22% for predicting no change", "least_change_taken_as_resolved": "4%"}, "mean coordination number": {"bar": "missed, with an error in a change of 13% (15% among films), against a bar of 10% and 69% for predicting no change", "least_change_taken_as_resolved": "17%"}}}, "atoms_in_the_cell": {"Al": 19, "B": 5, "O": 64, "Si": 14}, "density_g_per_cm3": 2.43, "youngs_modulus_gpa": 66.023, "mean_coordination": 3.921, "mean_bond_length_angstrom": 1.682, "formation_energy_ev_per_atom": -2.968, "static_dielectric_constant": 5.011, "refractive_index": 1.533, "tauc_gap_ev": 6.152, "bulk_modulus_gpa": 50.927, "shear_modulus_gpa": 25.711, "electronic_dielectric_constant": 2.322, "hse06_gap_between_levels_at_gamma_ev": 5.824, "failures": [], "structure_from_the_learned_potential": {"cubic_cell_side_angstrom": 11.087, "positions_angstrom": {"Al": [[5.359, 4.971, 2.577], [3.727, 1.915, 9.576], [9.885, 7.285, 7.663], [10.745, 10.235, 0.987], [9.133, 2.281, 4.234], [0.869, 9.505, 8.96], [1.593, 6.804, 10.723], [5.288, 1.573, 3.026], [7.914, 0.235, 2.066], [5.379, 0.87, 7.396], [2.885, 7.332, 8.091], [6.694, 5.922, 5.237], [6.838, 2.048, 9.3], [1.124, 0.874, 10.137], [8.281, 9.06, 1.013], [9.945, 9.739, 6.402], [1.096, 5.207, 6.666], [1.21, 2.123, 5.415], [9.757, 4.144, 8.051]], "B": [[3.125, 1.683, 1.244], [7.807, 7.295, 9.736], [5.384, 6.932, 9.701], [7.763, 8.295, 5.802], [2.679, 7.321, 5.365]], "O": [[2.192, 1.475, 8.77], [5.145, 9.067, 4.608], [2.255, 4.795, 3.399], [9.407, 6.106, 2.196], [4.745, 8.219, 2.17], [10.599, 10.057, 4.839], [9.064, 8.125, 6.285], [8.147, 4.324, 7.477], [2.442, 5.551, 7.764], [4.599, 3.406, 3.2], [11.078, 6.659, 0.194], [6.798, 7.416, 6.092], [4.383, 5.742, 1.406], [1.668, 7.823, 9.235], [9.829, 4.012, 9.781], [1.528, 6.455, 5.344], [2.495, 2.811, 1.705], [10.83, 1.665, 4.468], [4.281, 6.399, 8.918], [6.611, 6.73, 9.238], [10.861, 8.808, 7.705], [5.549, 6.33, 3.854], [0.735, 6.979, 2.741], [6.801, 1.7, 1.985], [8.774, 2.72, 0.772], [3.989, 3.588, 9.129], [5.282, 1.063, 9.214], [3.12, 7.857, 6.489], [2.617, 7.637, 0.733], [10.236, 2.503, 7.55], [0.264, 10.958, 2.438], [11.025, 1.866, 10.902], [6.016, 10.584, 6.65], [2.813, 1.32, 11.02], [10.789, 5.166, 4.246], [2.333, 10.09, 8.151], [6.804, 4.347, 1.886], [4.081, 1.035, 1.92], [7.634, 9.462, 5.079], [3.215, 7.431, 4.14], [1.181, 3.652, 6.139], [5.94, 0.483, 4.199], [8.979, 0.669, 3.41], [7.22, 9.753, 2.168], [3.772, 1.034, 6.891], [2.525, 2.223, 4.274], [8.681, 1.609, 9.396], [0.817, 10.196, 10.726], [9.129, 3.593, 3.159], [10.017, 8.603, 1.522], [9.038, 10.747, 0.726], [2.298, 5.262, 10.325], [10.658, 5.662, 7.437], [6.109, 4.419, 5.868], [1.257, 0.668, 6.349], [11.023, 0.232, 8.816], [9.126, 0.027, 7.107], [6.515, 2.301, 7.537], [6.505, 2.97, 10.705], [5.044, 7.651, 10.772], [7.985, 2.535, 5.449], [8.905, 7.081, 9.009], [7.796, 8.022, 10.862], [8.23, 5.71, 4.512]], "Si": [[1.09, 5.831, 3.801], [3.258, 4.98, 9.112], [7.221, 3.059, 1.058], [2.897, 3.309, 3.198], [10.589, 7.056, 1.643], [9.68, 2.624, 10.538], [2.38, 0.459, 7.446], [9.815, 1.062, 8.106], [6.168, 10.234, 5.093], [9.303, 5.132, 3.506], [7.22, 3.443, 6.515], [4.135, 7.284, 0.998], [10.556, 0.153, 3.785], [4.745, 7.832, 3.707]]}}, "structure_relaxed_by_dft": {"cubic_cell_side_angstrom": 11.067, "positions_angstrom": {"Al": [[5.353, 4.983, 2.558], [3.728, 1.896, 9.553], [9.874, 7.266, 7.65], [10.73, 10.217, 0.987], [9.123, 2.272, 4.226], [0.866, 9.483, 8.948], [1.576, 6.777, 10.705], [5.288, 1.584, 3.023], [7.896, 0.241, 2.061], [5.389, 0.862, 7.389], [2.881, 7.325, 8.087], [6.66, 5.903, 5.224], [6.828, 2.046, 9.293], [1.129, 0.868, 10.117], [8.264, 9.048, 1.017], [9.922, 9.711, 6.39], [1.099, 5.192, 6.657], [1.215, 2.114, 5.402], [9.736, 4.142, 8.025]], "B": [[3.123, 1.673, 1.238], [7.801, 7.259, 9.74], [5.375, 6.922, 9.688], [7.744, 8.271, 5.788], [2.669, 7.32, 5.357]], "O": [[2.186, 1.473, 8.746], [5.131, 9.06, 4.603], [2.256, 4.8, 3.382], [9.373, 6.104, 2.201], [4.722, 8.235, 2.158], [10.573, 10.028, 4.827], [9.043, 8.103, 6.283], [8.134, 4.337, 7.436], [2.437, 5.539, 7.752], [4.598, 3.41, 3.178], [11.045, 6.629, 0.199], [6.775, 7.394, 6.077], [4.399, 5.755, 1.372], [1.651, 7.8, 9.223], [9.798, 4.016, 9.754], [1.526, 6.436, 5.338], [2.491, 2.808, 1.691], [10.811, 1.659, 4.469], [4.27, 6.377, 8.911], [6.606, 6.679, 9.246], [10.844, 8.791, 7.69], [5.527, 6.329, 3.838], [0.724, 6.983, 2.743], [6.796, 1.709, 1.988], [8.766, 2.714, 0.772], [3.993, 3.569, 9.113], [5.288, 1.05, 9.204], [3.099, 7.856, 6.486], [2.594, 7.62, 0.729], [10.207, 2.496, 7.535], [0.274, 10.951, 2.427], [11.021, 1.879, 10.875], [6.024, 10.549, 6.653], [2.81, 1.302, 10.995], [10.764, 5.159, 4.24], [2.34, 10.066, 8.151], [6.808, 4.358, 1.89], [4.084, 1.036, 1.922], [7.626, 9.441, 5.06], [3.197, 7.433, 4.127], [1.176, 3.634, 6.137], [5.926, 0.501, 4.21], [8.963, 0.665, 3.401], [7.192, 9.746, 2.16], [3.782, 1.029, 6.879], [2.523, 2.223, 4.259], [8.666, 1.601, 9.387], [0.814, 10.169, 10.705], [9.12, 3.578, 3.146], [9.999, 8.595, 1.522], [9.024, 10.732, 0.725], [2.284, 5.236, 10.308], [10.642, 5.649, 7.421], [6.076, 4.391, 5.842], [1.266, 0.652, 6.328], [11.005, 0.224, 8.799], [9.098, 0.011, 7.101], [6.518, 2.296, 7.532], [6.494, 2.978, 10.688], [5.017, 7.683, 10.727], [7.97, 2.517, 5.436], [8.898, 7.074, 8.998], [7.788, 7.977, 10.876], [8.197, 5.685, 4.508]], "Si": [[1.085, 5.828, 3.795], [3.254, 4.96, 9.097], [7.217, 3.066, 1.062], [2.896, 3.313, 3.185], [10.559, 7.046, 1.643], [9.669, 2.627, 10.515], [2.387, 0.451, 7.429], [9.792, 1.053, 8.092], [6.163, 10.22, 5.087], [9.278, 5.12, 3.502], [7.203, 3.435, 6.495], [4.123, 7.3, 0.98], [10.541, 0.149, 3.778], [4.727, 7.832, 3.692]]}}, "run_times": ["melt and quench on the learned potential PET-MAD-S 1.6 (with VASP's single points, to correct its pressure), 6 runs (99 to 102 atoms): 13,085 to 13,362 s each on 4 vCPUs (AMD EPYC).", "r²SCAN+rVV10 relaxation in VASP, 6 runs (99 to 102 atoms): 189 to 662 s each on 16 vCPUs (AMD EPYC, Intel Xeon).", "r²SCAN response to a field in VASP, 4 runs (99 to 102 atoms): 517 to 1,434 s each on 16 vCPUs (AMD EPYC, Intel Xeon).", "r²SCAN+rVV10 force constants in VASP, 4 runs (99 to 102 atoms): 348 to 772 s each on 16 vCPUs (AMD EPYC, Intel Xeon).", "r²SCAN+rVV10 elastic constants in VASP, 6 runs (99 to 102 atoms): 638 to 885 s each on 16 vCPUs (AMD EPYC, Intel Xeon).", "HSE06 levels in VASP, 4 runs (99 to 102 atoms): 120 to 192 s each on 16 vCPUs (AMD EPYC).", "r²SCAN optical spectrum in VASP, 4 runs (99 to 102 atoms): 402 to 1,094 s each on 16 vCPUs (AMD EPYC, Intel Xeon).", "r²SCAN response to a field in VASP (again, by damped steps, as the Born charges had missed their sum rule), 2 runs (99 to 102 atoms): 1,635 to 2,308 s each on 16 vCPUs (AMD EPYC)."]}